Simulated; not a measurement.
{"step": "Ta(N(CH3)2)5* → Ta(CH3NCH2)(N(CH3)2)4* + H*", "face": "Al₃Ta(110)", "about": "Part of a network of reactions for the thermal atomic layer deposition of Al3Ta on itself. The slab was cut from the crystal at rev-vdW-DF2's lattice (a = 3.846, c = 8.550 Å), and is 8.1 Å thick, with its lowest 57% of atoms held and Al outermost. In rev-vdW-DF2 it had the lowest surface energy of 23 endings of 9 low-index faces that aren't polar, each in its smallest cell, at chemical potentials midway between those of the film's equilibria with its two neighbouring solids. In rev-vdW-DF2's tests of this slab with Cl, CO and an adatom, a finer k-mesh than the energies' moved an energy of adsorption by up to 0.01 eV (0.7%), a wider cell (where the site was the same) by 0.01 eV (0.6%), and more held layers by 0.04 eV (2.3%), where the percentages are of those energies' mean size.", "method": "Plane-wave PAW DFT in our DFT code. rev-vdW-DF2 made the structures and vibrations, from starts that learned potentials proposed, and r²SCAN+rVV10, optB88-vdW and RPBE are single points on those structures. optB88-vdW is close kin to rev-vdW-DF2, so their agreement shows little, and RPBE has no dispersion, so it binds large fragments too weakly. A star marks what is adsorbed. Each fragment is alone in its cell on a clean face, where a film that grows is crowded and rough. Energies are electronic, with no zero-point energy unless they say so. The slab is Al88Ta24, with its lowest 64 atoms held, in a cell of 1.86 nm² by 30 Å, with a dipole correction. Its k-mesh is 2×2 shifted for structures and 3×3 shifted for energies, which are extrapolated from a Gaussian smearing of 0.2 eV. Each energy had a search for lower electronic states. rev-vdW-DF2's also tested for a magnet, and the other methods have spin only where it found one. Wavenumbers are with the slab held still, so by the reduced mass the stretch of a bond to one of its atoms is too low, by up to about half where that atom is much the lighter. Reactants and products are each at their lowest found, and apart, from runs that aren't among those timed here. For a metal complex that any cycle doses, a whole silane, H2, O2, O3 and N2O, that is only among the forms in which it lands from the gas. Free molecules and solids were relaxed in rev-vdW-DF2 too, in cells and meshes of their own, and each method has one cutoff for them and the slab. Atoms count as bonded within 1.22 times the sum of their covalent radii plus 0.1 Å, and hollows of different stacking aren't told apart.", "search": "The learned potential PET-MAD began 18 scans and 40 guesses with the bonds half made, and refined the lowest, which it also tried at 24 other places. Another learned potential climbed from 32 copies of the lowest tops. DFT tried 4 of the lowest paths, and a lower one may exist. Moves between sites and conformers are taken to be faster than the step. One calculator jumped between all these structures, which is the likely cause of any warning on its trajectory's energy.", "known_errors": ["Against 15 barriers of small molecules on Ru, Rh, Ir and NiAl, derived from measurements (three are those of functionals that match molecular beams, one of them RPBE), the mean absolute error was 0.41 eV (46% of the mean size) in rev-vdW-DF2, 0.50 (55%) in r²SCAN+rVV10, 0.35 (39%) in optB88-vdW and 0.16 (18%) in RPBE. On average rev-vdW-DF2 put the 7 from the gas 0.56 eV (77%) too low, the 5 splittings on the surface 0.29 eV (31%) too low and the 3 recombinations 0.28 eV (22%) too high. In rev-vdW-DF2, 29 differences between them of over 0.2 eV (0.87 on average) were 58% off, and 86% had the right sign. So rev-vdW-DF2 missed our pass mark (0.2 eV and 25%, with differences under 50% off and 85% right in sign). RPBE met it. Trends between faces are barely tested. No measured case had a halogen, a precursor or a large ligand, or was on Mo or a silicide.", "In all 26 whole reactions that were checked against tabulated enthalpies (of metal halides, carbonyls and RuO₄), all four methods put the way from the gaseous precursor to the film too far uphill, by a mean 1.6 to 1.9 eV a molecule (47% to 57% of the mean size). Their spread doesn't show this error, and how it's shared among the steps is unknown.", "A random 162 steps were searched again on PET-MAD alone, about three times as hard and from another seed. In rev-vdW-DF2 its top was over 0.1 eV lower (about 14% of a typical barrier) in 24, and that much higher in 11. Only 10 of the lower ones were converged saddles that lead to the products, and those were at most 0.5 eV lower.", "As a test of the program alone, VASP made r²SCAN+rVV10 single points on the same structures for 1099 steps of smaller fragments without spin. Its barriers differed from our DFT code's by a mean 0.004 eV (0.6% of their mean size), and by at most 0.03."], "outcome": "The top is a saddle that was converged on DFT's forces, with a negative curvature along its mode. DFT relaxations from its two sides gave the structures before and after it. Those could stop at 0.05 eV/Å, so either may be a shelf and no true minimum.", "top_above_the_reactants_eV": {"rev-vdW-DF2": 1.14, "r²SCAN+rVV10": 1.19, "optB88-vdW": 1.11, "RPBE": 1.16, "range": "0.08 eV, 7% of their mean size (0.08 eV without RPBE)"}, "top_above_the_free_molecule_eV": {"rev-vdW-DF2": 0.26, "r²SCAN+rVV10": 0.31, "optB88-vdW": 0.05, "RPBE": 1.6, "range": "1.55 eV, 279% of their mean size (0.26 eV without RPBE)", "signs": "agree"}, "reaction_energy_eV": {"rev-vdW-DF2": 0.01, "r²SCAN+rVV10": -0.02, "optB88-vdW": 0.02, "RPBE": 0.66, "range": "0.68 eV, 383% of their mean size (0.04 eV without RPBE)", "signs": "too near zero to tell"}, "rates": {"about": "By transition-state theory, at kT/h over the highest in free energy of the top and the two sides, with no tunnelling, diffusion or count of equivalent paths. Where two fragments meet, a constant is per site, and is to be multiplied by both coverages. The adsorbate's atoms vibrate harmonically on a rigid slab, with imaginary modes and those under 50 cm⁻¹ raised to that, which understates the entropy of what is loosely bound.", "°C": [200, 300, 400], "forward": {"rev-vdW-DF2_zero_point_change_to_the_top_eV": -0.12, "rev-vdW-DF2_prefactor_over_the_top_at_300_°C_per_s": "5.1e+12", "log10_rate_constant_per_s": {"rev-vdW-DF2": [1.8, 3.8, 5.2], "r²SCAN+rVV10": [1.2, 3.3, 4.8], "optB88-vdW": [2.1, 4.0, 5.4], "RPBE": [1.6, 3.6, 5.0], "range": [0.9, 0.7, 0.6], "range_without_RPBE": [0.9, 0.7, 0.6]}}, "backward": {"rev-vdW-DF2_zero_point_change_to_the_top_eV": 0.01, "rev-vdW-DF2_prefactor_over_the_top_at_300_°C_per_s": "3.9e+14", "log10_rate_constant_per_s": {"rev-vdW-DF2": [2.4, 4.6, 6.2], "r²SCAN+rVV10": [1.5, 3.9, 5.6], "optB88-vdW": [2.7, 4.9, 6.4], "RPBE": [9.1, 10.2, 10.9], "range": [7.6, 6.3, 5.3], "range_without_RPBE": [1.2, 1.0, 0.8]}}, "from_the_gas": {"about": "Of an ideal gas that is trapped at every collision, and then either leaves or takes this step, on 15 sites a nm².", "collisions_per_site_and_s_at_10_Pa": [4000.0, 3700.0, 3400.0], "log10_chance_per_collision": {"rev-vdW-DF2": [-7.9, -7.4, -7.0], "r²SCAN+rVV10": [-8.4, -7.8, -7.4], "optB88-vdW": [-5.7, -5.5, -5.4], "RPBE": [-22.2, -19.2, -17.0], "range": [16.5, 13.7, 11.6], "range_without_RPBE": [2.7, 2.3, 2.0]}}}, "in_rev-vdW-DF2": {"apart": {"Ta(N(CH3)2)5*": "no bond to the slab", "Ta(CH3NCH2)(N(CH3)2)4*": "N to 1 Al (×2)", "H*": "H to 2 Al"}, "along_the_path": {"before": {"eV_against_the_top_on_the_structures_mesh": -1.09, "parting_C16–H17_Å": 1.12, "bonded": "no bond to the slab"}, "top": {"eV_against_the_top_on_the_structures_mesh": 0.0, "parting_C16–H17_Å": 2.42, "bonded": "H to 1 Al"}, "after": {"eV_against_the_top_on_the_structures_mesh": 0.0, "parting_C16–H17_Å": 2.68, "bonded": "H to 1 Al"}}, "at_the_top": {"bonds_to_the_slab_Å": {"H17–Al(s)": [1.65]}, "own_bonds_Å": {"Ta1–N6": 2.03, "C2–N6": 1.46, "N6–C7": 1.46, "Ta1–N15": 2.25, "C11–N15": 1.47, "N15–C16": 1.29, "Ta1–N24": 2.03, "C20–N24": 1.47, "N24–C25": 1.46, "Ta1–N33": 1.98, "C29–N33": 1.46, "N33–C34": 1.46, "Ta1–N42": 2.0, "C38–N42": 1.46, "N42–C43": 1.45}, "bader_charge_e": -0.21, "bader_charges_e": {"Ta1": 2.47, "C2": 0.32, "N6": -1.14, "C7": 0.33, "C11": 0.31, "N15": -1.21, "C16": 0.61, "C20": 0.31, "N24": -1.14, "C25": 0.31, "C29": 0.33, "N33": -1.13, "C34": 0.34, "C38": 0.33, "N42": -1.14, "C43": 0.33}, "work_function_eV": {"clean": 4.01, "with_it": 2.59}, "largest_move_of_a_slab_atom_Å": 0.25, "wavenumbers_cm-1": "44i 18 25 35 39 42 55 80 87 98 100 104 109 117 123 136 143 151 177 194 203 210 213 216 219 220 226 233 238 242 247 258 262 265 305 314 325 332 337 359 366 369 384 528 530 532 541 544 548 653 923 927 932 939 947 961 1022 1028 1031 1033 1050 1053 1060 1065 1077 1098 1101 1108 1111 1114 1115 1117 1125 1129 1206 1216 1224 1231 1237 1372 1377 1379 1383 1385 1400 1402 1405 1407 1410 1411 1414 1417 1420 1422 1425 1427 1428 1431 1434 1437 1439 1445 1450 1452 1454 1454 1457 1551 1572 2838 2852 2855 2864 2871 2877 2877 2884 2885 2892 2897 2909 2912 2914 2917 2921 2935 2985 3000 3002 3006 3007 3012 3013 3042 3043 3048 3048 3098", "structure_Å": "Ta1 0.00 0.00 4.56; C2 2.86 -0.10 3.27; H3 2.51 0.84 2.84; H4 3.16 -0.76 2.42; H5 3.78 0.08 3.86; N6 1.84 -0.73 4.09; C7 2.29 -2.08 4.45; H8 3.30 -2.02 4.90; H9 1.61 -2.55 5.18; H10 2.37 -2.74 3.57; C11 -1.55 -2.71 5.10; H12 -2.42 -2.08 5.28; H13 -1.89 -3.71 4.78; H14 -0.99 -2.81 6.05; N15 -0.69 -2.09 4.08; C16 -0.42 -2.81 3.04; H17 -2.53 -3.16 1.89; H18 -0.73 -3.85 2.97; H19 0.19 -2.38 2.23; C20 -2.51 1.65 4.65; H21 -1.79 2.20 5.27; H22 -2.85 2.32 3.84; H23 -3.40 1.43 5.27; N24 -1.94 0.42 4.11; C25 -2.93 -0.22 3.25; H26 -3.26 0.47 2.45; H27 -2.54 -1.12 2.77; H28 -3.83 -0.50 3.83; C29 -1.07 0.05 7.40; H30 -0.94 0.96 8.02; H31 -1.18 -0.80 8.09; H32 -1.99 0.15 6.82; N33 0.08 -0.15 6.53; C34 1.30 -0.32 7.32; H35 2.17 -0.48 6.67; H36 1.20 -1.19 8.00; H37 1.49 0.57 7.94; C38 1.67 2.50 4.88; H39 2.09 1.82 5.64; H40 2.49 2.79 4.20; H41 1.32 3.41 5.39; N42 0.57 1.87 4.15; C43 0.09 2.75 3.10; H44 -0.77 2.31 2.59; H45 -0.20 3.74 3.51; H46 0.88 2.93 2.34; Al(s) -2.55 -3.21 0.25"}}, "notes": ["Ta(N(CH3)2)5* is taken as it lands from the gas, with no full bond from its Ta to the slab. A form with one may be much lower, and may be the one in which it lands on another face.", "Whatever has over nine atoms other than H is in a wider cell than the rest. Each energy is taken against its own cell's clean slab.", "In RPBE the reactant lies above the free molecule at this structure, so that method's rates here mean little."], "run_times": ["a search for a fragment's poses with the learned potential PET-MAD (158 atoms): 2,022 s on 16 vCPUs (AMD EPYC).", "a search for a step's saddles with the learned potential PET-MAD (158 atoms): 5,192 s on 16 vCPUs (Intel Xeon).", "rev-vdW-DF2 search for a saddle and its ends in our DFT code, with the learned potential PET-MAD choosing the steps, 2 runs (158 atoms): 698 to 2,660 s each on 16 vCPUs (AMD EPYC, Intel Xeon).", "rev-vdW-DF2 relaxation of a slab in our DFT code (112 atoms): 74 s on 16 vCPUs (AMD EPYC).", "rev-vdW-DF2 single point on a slab in our DFT code, with a search for lower electronic states, 2 runs (112 atoms): 42 to 542 s each on 16 vCPUs (AMD EPYC, Intel Xeon).", "r²SCAN+rVV10 single point on a slab in our DFT code, with a search for lower electronic states, 2 runs (112 to 158 atoms): 288 to 738 s each on 16 vCPUs (AMD EPYC, Intel Xeon).", "optB88-vdW single point on a slab in our DFT code, with a search for lower electronic states, 2 runs (112 to 158 atoms): 199 to 254 s each on 16 vCPUs (Intel Xeon).", "RPBE single point on a slab in our DFT code, with a search for lower electronic states, 2 runs (112 to 158 atoms): 93 to 104 s each on 16 vCPUs (AMD EPYC, Intel Xeon).", "searches for saddles and their ends with a learned potential, and not DFT (158 atoms): 16 s on one shared H100.", "a run of our DFT code that needed more memory (158 atoms): 646 s on 16 vCPUs (Intel Xeon).", "rev-vdW-DF2 single point on a slab in our DFT code, with a search for lower electronic states (158 atoms): 334 s on 32 vCPUs (AMD EPYC).", "rev-vdW-DF2 force constants of an adsorbate by finite differences in our DFT code, 8 runs (158 atoms): 951 to 3,848 s each on 16 vCPUs (AMD EPYC, Intel Xeon)."]}